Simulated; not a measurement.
{"formula": "BaBi2F12", "space_group": "P-1", "property": "band gap", "method": {"name": "HSE06, without phonons or spin–orbit coupling, but for the values that name the coupling", "program": "dft", "known_error": "In our tests on ten ionic halides to which it gave 4 to 6 eV, HSE06 was 1.1 to 2.6 eV narrower than the measured band gap."}, "notes": ["The change that spin–orbit coupling makes to the gap is from HSE06 made self-consistent with it."], "caution": "The crystal's structure or ground state is in some doubt; see the notes after the results.", "values": {"band_gap_eV": 4.84, "gap_type": "direct", "valence_top_at": "Γ", "conduction_bottom_at": "Γ", "least_direct_gap_eV": 4.84, "band_gap_with_spin_orbit_eV": 4.88, "least_direct_gap_with_spin_orbit_eV": 4.88}, "structure": {"cell": {"a": 4.957, "b": 4.97, "c": 9.002, "alpha": 102.12, "beta": 91.42, "gamma": 97.22}, "sites": [["Ba", "1a", 0, 0, 0], ["Bi", "2i", 0.4047, 0.3083, 0.7122], ["F", "2i", 0.1116, 0.4605, 0.8519], ["F", "2i", 0.1667, 0.9466, 0.7056], ["F", "2i", 0.2351, 0.406, 0.5352], ["F", "2i", 0.2933, 0.8642, 0.3908], ["F", "2i", 0.3693, 0.3193, 0.2177], ["F", "2i", 0.4555, 0.7808, 0.0888]], "relaxed_in": "r²SCAN+rVV10", "starting_structure": "a guess, made by putting other elements into another crystal's structure, and relaxing or resizing it with learned potentials"}, "ground_state": {"method": "r²SCAN+rVV10", "program": "dft", "energy_above_hull_meV_per_atom": 0, "band_gap_eV": 3.42, "band_gap_with_spin_orbit_eV": 3.46, "magnetic_order": "none"}, "notes_on_the_results": {"notes": ["The remaining notes are on the crystal's structure and ground state.", "Learned potentials relaxed some other structures of this formula and put them higher, and DFT didn't calculate them, so one may still be lower."]}, "run_times": {"this_property": ["HSE06 single point with band energies, 2 runs (15 atoms, 24 k-points): 17 s (bands at 1 k-point) and 19 s (bands at 5 k-points) on 16 vCPUs (AMD EPYC).", "HSE06+SOC single point with band energies (15 atoms, 24 k-points, bands at 1 k-point): 2.2 min on 16 vCPUs (AMD EPYC).", "Together these used 45 vCPU-minutes."]}}